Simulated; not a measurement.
{"formula": "BaAl2Si3O4N4", "space_group": "Cmc2_1", "property": "band gap", "method": {"name": "HSE06, without phonons or spin–orbit coupling, but for the values that name the coupling", "program": "dft"}, "notes": ["Coordinates of k are in the reciprocal axes of the conventional cell."], "values": {"band_gap_eV": 4.95, "gap_type": "direct", "valence_top_at": "Γ", "conduction_bottom_at": "Γ", "least_direct_gap_eV": 4.95, "band_gap_with_spin_orbit_eV": 4.95}, "structure": {"cell": {"a": 5.729, "b": 13.524, "c": 9.508}, "sites": [["Ba", "4a", 0, 0.0165, 0], ["Al", "4a", 0, 0.2873, 0.0377], ["Al", "4a", 0, 0.4736, 0.2541], ["Si", "4a", 0, 0.298, 0.4853], ["Si", "8b", 0.2445, 0.3265, 0.7606], ["O", "4a", 0, 0.4068, 0.4104], ["O", "4a", 0, 0.4068, 0.1016], ["O", "8b", 0.2494, 0.0502, 0.2592], ["N", "4a", 0, 0.2081, 0.35], ["N", "4a", 0, 0.2874, 0.8446], ["N", "8b", 0.246, 0.2893, 0.5881]], "relaxed_in": "r²SCAN", "starting_structure": "a calculated one from the Open Quantum Materials Database"}, "ground_state": {"method": "r²SCAN", "program": "dft", "energy_above_hull_meV_per_atom": 0, "band_gap_eV": 4.03, "magnetic_order": "none"}, "notes_on_the_results": {"notes": ["The valence bands are as high at a point near k = (0, 0.5, 0), to within 0.01 eV.", "Spin–orbit coupling doesn't change the gap in r²SCAN on this structure, and so is taken not to change HSE06's."], "on_the_method": {"known_error": "In our tests on crystals other than halides to which it gave 4 to 6 eV, HSE06 missed 14 measured band gaps by 0.4 eV on average, nearly always too narrow, and 28 edges of absorption by as much, either way."}}, "run_times": {"this_property": ["HSE06 single point with band energies (28 atoms, 24 k-points, bands at 4 k-points): 53 s on 16 vCPUs (AMD EPYC).", "r²SCAN+SOC single point with band energies (28 atoms, 32 k-points, with a search for the band edges over many further k-points): 80 s on 16 vCPUs (AMD EPYC).", "Together these used 35 vCPU-minutes.", "Of these, the runs added for a study of the band edges with spin–orbit coupling (methods run: r²SCAN+SOC) used 21 vCPU-minutes.", "A calculation may also rest on runs that weren't added for it."]}}